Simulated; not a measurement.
{"formula": "K2NaZnF6", "space_group": "Fm-3m", "property": "magnetocrystalline anisotropy and orbital moments", "method": {"name": "r²SCAN with spin–orbit coupling, by second variation with a local stand-in for r²SCAN's exchange–correlation kernel in the spins' response", "program": "dft", "known_error": "On 20 ferromagnetic metals in our tests, given their measured structures and orders, it had the measured easy direction for 15 and the anisotropy constant within a factor of two for 10, but another order can reverse its sign."}, "notes": ["These values belong to the calculated collinear order, which may well not be the real one, and another order would have others.", "The finest k-mesh has 343 points, with 86 empty bands and a smearing of 0.1 eV.", "By its cubic symmetry the crystal has no anisotropy of second order.", "The remaining notes are on the crystal's structure and ground state.", "Without a U, r²SCAN can turn an insulating oxide or halide with moments into a metal.", "r²SCAN can give a metal moments that are too large, or that the real one lacks, and can choose the wrong order."], "caution": "The crystal's structure or ground state is in some doubt; see the notes after the results.", "values": {"anisotropy_constant_MJ_per_m3": null}, "structure": {"cell": {"a": 8.25}, "sites": [["K", "8c", 0.25, 0.25, 0.25], ["Na", "4a", 0, 0, 0], ["Zn", "4b", 0.5, 0.5, 0.5], ["F", "24e", 0.2662, 0, 0]], "relaxed_in": "r²SCAN", "starting_structure": "a calculated one from the Alexandria database"}, "ground_state": {"method": "r²SCAN", "program": "dft", "energy_above_hull_meV_per_atom": 0, "magnetic_order": "ferromagnetic"}, "notes_on_the_results": {"notes": ["None of the figures below is given as a value, since it is an oxide or a halide that comes out as a metal, which is often false and then spoils the anisotropy.", "Spin–orbit coupling is added to the collinear state by second variation. In r²SCAN the spin moments within atomic spheres are Zn 0.28, F 0.12 μB. The net spin moment gives μ₀M = 0.08 T.", "Orbital moments within atomic spheres, in second variation, with the spins along a, and positive where parallel to the atom's spin: Zn 0.021 μB.", "The remaining notes are on the crystal's structure and ground state.", "The Zn ions lie on a symmetry axis and, by a rough count from the net moment, may have their d level partly filled. Uniform strains that split it led to no clearly lower state, but no run started from a Jahn–Teller distortion that alternates from ion to ion. So r²SCAN could have missed a gap that needs such a distortion, or an order of the orbitals or charges."]}, "run_times": {"this_property": ["r²SCAN single point with force-theorem magnetic anisotropy (10 atoms, 7×7×7 k-mesh, spin-polarised): 36 s on 4 vCPUs (Intel Xeon)."]}}